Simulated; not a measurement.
{"formula": "Sr2AuBi", "space_group": "Fm-3m", "property": "dielectric response", "method": {"name": "r²SCAN perturbation theory for the field, and r²SCAN+rVV10 finite displacements for the vibrations, at 0 K", "program": "dft", "known_error": "In our tests against measurements, in r²SCAN, electronic permittivities over 5, in transition metals' compounds, were typically 16% too high (12 crystals), and static ones from 20 to 40 were 16% off (20, mostly measured at room temperature)."}, "notes": ["In our tests on crystals that have gaps under 1.5 eV and no Pb or Bi, the electronic permittivity was up to 40% off.", "The indices and the reflectance, at normal incidence, hold well below the gap and above the vibrations, and the polarisability is by Clausius and Mossotti's relation.", "The listed frequencies are harmonic, at Γ and transverse, with each degenerate set given once. Stability away from Γ wasn't calculated.", "The remaining notes are on the crystal's structure and ground state.", "Without spin–orbit coupling, the gap in r²SCAN+rVV10 of a compound of Pb, Bi or Po can be far wider than the real one, as it is in PbTe and Bi₂Te₃.", "With spin–orbit coupling a gap in r²SCAN+rVV10 is usually too narrow, so it needn't be nearer the real one than the gap without."], "caution": "Some of these results are doubtful; see the notes after them.", "structure": {"cell": {"a": 7.91}, "sites": [["Sr", "8c", 0.25, 0.25, 0.25], ["Au", "4a", 0, 0, 0], ["Bi", "4b", 0.5, 0.5, 0.5]], "relaxed_in": "r²SCAN+rVV10", "starting_structure": "a calculated one from the Materials Project"}, "values": {"static_permittivity": 32.5, "electronic_permittivity": 21.9, "ionic_permittivity": 10.6, "refractive_index": 4.68, "principal_refractive_indices": [4.681, 4.681, 4.681], "birefringence": 0.0, "reflectance_below_the_gap": 0.42, "electronic_polarisability_Å3_per_formula_unit": 25.8, "static_permittivity_tensor": [[32.5, 0, 0], [0, 32.5, 0], [0, 0, 32.5]], "electronic_permittivity_tensor": [[21.9, 0, 0], [0, 21.9, 0], [0, 0, 21.9]], "born_charges_e": [{"site": "Sr", "mean": 2.69}, {"site": "Au", "mean": -0.93}, {"site": "Bi", "mean": -4.45}], "infrared_active_frequencies_cm-1": [40, 102], "permittivity_that_each_adds": [0.59, 10.0], "other_optical_frequencies_cm-1": [119], "highest_polar_longitudinal_frequency_cm-1": 123}, "ground_state": {"method": "r²SCAN+rVV10", "program": "dft", "energy_above_hull_meV_per_atom": 39, "magnetic_order": "none"}, "notes_on_the_results": {"notes": ["The least direct gap is only 0.76 eV in r²SCAN+rVV10, whose gaps are usually too narrow, and spin–orbit coupling is left out, so the electronic permittivity and the figures that follow from it may be far off.", "Of the 10.6 that the ions add to the mean permittivity, 10.0 comes from the vibration at 102 cm⁻¹ (kinetic energy 58% Sr and 42% Bi). The lowest vibration that adds 0.1 or more is at 40 cm⁻¹ (66% Au, 22% Bi and 12% Sr), and adds 0.59. The polar vibrations' mean frequency, weighted by what each adds and taken over inverse squares, is 90 cm⁻¹.", "The lowest optical vibration's kinetic energy is 66% Au, 22% Bi and 12% Sr, and the highest one's 100% Sr.", "The structure's symmetry forbids piezoelectricity."]}, "run_times": {"this_property": ["r²SCAN+rVV10 finite-difference Γ-point phonons with their ground state (4 atoms, 7×7×7 k-mesh): 21 s on 4 vCPUs (AMD EPYC).", "r²SCAN DFPT permittivity and Born charges with their ground state (4 atoms, 7×7×7 k-mesh, 11×11×11 k-mesh for the density and further k-points of its own for the field's response): 1.7 min on 4 vCPUs (Intel Xeon Platinum 8259CL).", "Together these used 8.3 vCPU-minutes."]}}